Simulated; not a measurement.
{"material": "amorphous Ge₃₀Sb₁₆Te₄₈Se₆", "family": "selector and phase-change alloys", "design": {"base": "Te", "second": "Sb", "second_percent": 16, "third": "Ge", "third_percent": 30, "fourth": "Se", "fourth_percent": 6}, "nominal_atomic_percent": {"Ge": 30.0, "Sb": 16.0, "Se": 6.0, "Te": 48.0}, "method": "One cell of this glass, which learned potentials quenched from the melt and DFT then relaxed. One cell's values scatter about the glass's. The melts were cooled under a load, which was chosen to bring six trial glasses near their measured densities. So fast a quench leaves more disorder than a real glass has, and the composition may really crystallise or unmix. VASP then calculated the cells in r²SCAN+rVV10 at one k-point, without spin. A cell counts as relaxed if no force is over 0.15 eV/Å. A learned potential proposes how the ions follow a strain or a field, and directions in which it slides are pinned. That can leave one cell's modulus a fifth too high. The moduli are Voigt's averages, an upper bound. Neighbours are counted within 0.4 Å of the sum of their covalent radii but not across four-membered rings, and their means are over the atoms. The mean bond length averages each kind of bond's median. The formation energy is from the elements' crystals and molecules, whose runs had their own cutoff and k-meshes, with no correction. The electrons' responses are plain r²SCAN's. The spectrum is of independent electrons on a finer mesh, with the empty bands raised by HSE06's shift. Tauc's line is fitted where α is 100,000 to 400,000 per cm. The index is at 1550 nm, from that spectrum alone. The index leaves out the defects' absorption, below the Tauc gap or under 0.25 eV in r²SCAN. A nearly gapless cell's index can be a fifth from the others'.", "check_against_measurements": {"summary": "Against measurements on chalcogenide films and glasses, this method's mean error, and its root-mean-square error in a change, were: density 3% low and 4% (32 cases, and 1 with no value); Young's modulus 14% low and 20% (32 cases); index 7% high and 11% (18 cases); dielectric constant κ 4% high and 24% (8 cases, and 2 with no value); Tauc gap 22% low and 29% (27 cases). Over amorphous materials of all sorts, they were 1% high and 2% for 50 bond lengths, and 1% high and 13% for 53 coordination numbers. Between like materials the Tauc gap did no better than predicting no change. There were too few cases to judge dielectric constant κ. No formation energy or thermal conductivity was compared.", "properties": {"density": {"bar": "met", "least_change_taken_as_resolved": "10%"}, "Young's modulus": {"bar": "missed, with an error in a change of 20%, against a bar of 13% and 44% for predicting no change", "least_change_taken_as_resolved": "22%"}, "refractive index": {"bar": "missed, with an error in a change of 11%, against a bar of 3.5% and 22% for predicting no change", "least_change_taken_as_resolved": "13%"}, "mean bond length": {"bar": "missed, with an error in a change of 2.7% among films, against a bar of 2% and 22% for predicting no change", "least_change_taken_as_resolved": "4%"}, "mean coordination number": {"bar": "missed, with an error in a change of 13% (15% among films), against a bar of 10% and 69% for predicting no change", "least_change_taken_as_resolved": "17%"}}, "failed": {"Tauc gap, between like materials": "an error in a change of 29%, against a bar of 9% and 24% for predicting no change"}}, "atoms_in_the_cell": {"Ge": 30, "Sb": 16, "Se": 6, "Te": 48}, "density_g_per_cm3": 5.525, "youngs_modulus_gpa": 23.539, "mean_coordination": 2.8, "mean_bond_length_angstrom": 2.721, "formation_energy_ev_per_atom": 0.01, "static_dielectric_constant": 32.038, "refractive_index": 4.47, "tauc_gap_ev": 0.709, "bulk_modulus_gpa": 19.165, "shear_modulus_gpa": 9.086, "electronic_dielectric_constant": 15.743, "hse06_gap_between_levels_at_gamma_ev": 0.751, "failures": [], "structure_from_the_learned_potential": {"cubic_cell_side_angstrom": 14.667, "positions_angstrom": {"Ge": [[6.639, 3.422, 11.039], [5.864, 12.488, 0.525], [5.619, 0.225, 14.544], [6.317, 3.84, 8.621], [13.894, 0.641, 0.261], [14.062, 10.701, 4.152], [6.894, 7.653, 12.087], [5.248, 10.753, 2.261], [5.269, 13.446, 10.15], [3.33, 11.94, 13.617], [10.955, 12.079, 0.187], [4.966, 7.81, 9.355], [3.766, 9.63, 8.071], [10.098, 10.327, 11.035], [6.976, 0.185, 3.749], [11.051, 8.474, 4.988], [12.354, 13.127, 11.194], [7.244, 11.414, 13.42], [7.866, 4.78, 5.0], [0.913, 11.438, 9.442], [13.598, 4.727, 11.194], [4.878, 0.41, 12.186], [2.232, 8.972, 1.221], [13.482, 14.181, 4.768], [12.084, 11.475, 7.065], [12.933, 6.323, 7.736], [6.641, 2.352, 2.395], [8.764, 5.285, 1.527], [14.225, 7.195, 2.215], [0.805, 3.812, 8.13]], "Sb": [[7.685, 10.65, 3.368], [13.72, 3.637, 4.215], [13.753, 9.692, 12.566], [4.783, 5.904, 3.09], [8.896, 6.922, 7.511], [1.624, 2.37, 4.441], [11.073, 2.307, 14.327], [3.195, 10.986, 3.99], [8.249, 0.676, 8.338], [7.952, 8.94, 14.244], [10.168, 4.524, 10.614], [10.5, 8.708, 2.354], [2.188, 5.012, 10.093], [13.684, 0.277, 8.328], [6.933, 11.879, 5.897], [3.204, 3.376, 0.248]], "Se": [[11.808, 5.121, 12.682], [0.023, 13.81, 10.487], [7.67, 1.311, 0.285], [12.543, 10.554, 10.3], [13.266, 8.958, 5.731], [4.508, 2.816, 11.924]], "Te": [[12.777, 3.704, 8.823], [9.474, 12.696, 12.592], [0.912, 3.259, 11.912], [5.655, 4.796, 0.629], [4.89, 13.634, 4.797], [4.777, 8.711, 0.702], [1.632, 11.511, 1.366], [4.337, 7.104, 11.821], [11.429, 6.163, 1.691], [0.7, 14.646, 3.022], [8.784, 3.89, 7.782], [1.962, 4.631, 2.454], [9.535, 9.823, 6.683], [0.068, 6.911, 10.272], [10.797, 7.159, 9.609], [10.949, 5.918, 5.641], [7.611, 12.728, 9.192], [13.403, 3.242, 1.0], [5.147, 9.397, 5.843], [12.202, 1.654, 5.564], [5.483, 1.477, 7.96], [11.027, 13.64, 8.547], [7.425, 8.667, 9.691], [12.64, 1.243, 12.279], [2.453, 14.335, 12.81], [13.124, 9.672, 1.827], [8.815, 14.307, 5.516], [1.368, 8.941, 7.686], [11.434, 14.609, 1.323], [5.31, 3.692, 4.797], [1.736, 1.505, 7.518], [5.342, 11.169, 11.614], [0.635, 5.397, 6.081], [0.862, 7.333, 14.463], [1.801, 10.281, 11.828], [7.995, 5.231, 12.467], [8.074, 13.098, 1.992], [10.567, 8.798, 13.233], [4.957, 5.829, 7.55], [7.605, 7.037, 3.311], [9.18, 3.176, 3.211], [13.41, 12.258, 13.693], [1.929, 8.322, 3.726], [3.427, 12.259, 8.465], [11.725, 12.266, 4.342], [3.926, 1.069, 1.728], [0.048, 12.838, 6.712], [8.325, 1.529, 11.318]]}}, "structure_relaxed_by_dft": {"cubic_cell_side_angstrom": 14.772, "positions_angstrom": {"Ge": [[6.62, 3.495, 11.178], [6.091, 12.659, 0.681], [5.725, 0.262, 14.76], [6.339, 3.874, 8.744], [14.157, 0.442, 0.566], [14.208, 10.688, 4.093], [6.932, 7.783, 12.149], [5.26, 10.869, 2.28], [5.217, 13.811, 10.14], [3.239, 11.992, 13.54], [11.12, 12.16, 0.202], [4.916, 7.695, 9.432], [3.751, 9.408, 7.978], [10.102, 10.421, 11.18], [6.996, 0.154, 3.935], [11.133, 8.542, 4.995], [12.412, 13.273, 11.192], [7.272, 11.583, 13.549], [7.869, 5.066, 4.983], [0.958, 11.37, 9.266], [13.569, 4.788, 11.339], [5.065, 0.405, 12.374], [2.199, 9.18, 1.121], [13.659, 14.207, 4.698], [12.3, 11.499, 7.041], [12.884, 6.485, 7.897], [6.73, 2.366, 2.524], [9.14, 4.84, 1.439], [14.403, 7.308, 2.244], [0.826, 4.004, 8.247]], "Sb": [[7.644, 10.62, 3.481], [13.524, 3.609, 3.982], [13.855, 9.858, 12.683], [4.78, 5.986, 2.927], [8.896, 7.003, 7.543], [1.52, 2.94, 4.639], [11.17, 2.286, 14.505], [3.164, 11.135, 3.981], [8.417, 0.674, 8.231], [7.93, 9.075, 14.307], [10.18, 4.431, 10.727], [10.567, 8.713, 2.34], [2.031, 5.238, 10.308], [13.836, 0.286, 8.314], [6.911, 11.759, 6.054], [3.148, 3.191, 0.323]], "Se": [[11.798, 5.081, 12.855], [14.723, 13.943, 10.475], [7.838, 1.215, 0.482], [12.536, 10.665, 10.475], [13.424, 8.797, 5.531], [4.563, 2.829, 12.146]], "Te": [[12.9, 3.818, 8.853], [9.521, 12.81, 12.763], [0.778, 3.315, 12.033], [5.508, 4.733, 0.473], [4.95, 13.663, 5.013], [4.772, 8.852, 0.669], [1.584, 11.747, 1.497], [4.404, 7.146, 11.986], [11.578, 6.161, 1.767], [0.771, 14.705, 2.995], [8.806, 4.066, 7.893], [1.958, 4.781, 2.376], [9.76, 9.956, 6.761], [14.629, 7.045, 10.536], [10.834, 7.262, 9.629], [10.945, 6.008, 5.742], [7.655, 13.035, 9.43], [13.617, 3.135, 1.066], [5.183, 9.256, 5.77], [12.18, 1.519, 5.282], [5.682, 1.527, 7.85], [11.207, 13.576, 8.44], [7.31, 8.77, 9.739], [12.712, 1.307, 12.415], [2.561, 14.5, 12.875], [13.18, 9.704, 1.747], [8.901, 14.218, 5.626], [1.256, 8.942, 7.705], [11.563, 14.684, 1.401], [5.342, 3.853, 4.76], [1.75, 1.691, 7.732], [5.372, 11.482, 11.69], [1.023, 5.427, 6.073], [0.892, 7.4, 14.549], [1.756, 10.282, 11.734], [8.03, 5.367, 12.483], [8.21, 13.138, 2.219], [10.541, 8.819, 13.344], [4.862, 5.721, 7.641], [7.744, 6.839, 2.774], [9.245, 3.132, 3.607], [13.548, 12.486, 13.726], [1.961, 8.464, 3.664], [3.56, 11.945, 8.484], [11.89, 12.262, 4.338], [4.002, 0.981, 1.911], [0.222, 13.023, 6.659], [8.569, 1.84, 11.434]]}}, "run_times": ["melt and quench on a learned NEP in LAMMPS, and an anneal on PET-MAD-S 1.6, 6 runs (100 atoms): 755 to 1,022 s each on 4 vCPUs (Intel Xeon).", "r²SCAN+rVV10 relaxation in VASP, 6 runs (100 atoms): 658 to 2,408 s each on 16 vCPUs (AMD EPYC, Intel Xeon).", "r²SCAN response to a field in VASP, with no result, 2 runs: 84 to 155 s each on 16 vCPUs (AMD EPYC).", "r²SCAN+rVV10 elastic constants in VASP, 6 runs (100 atoms): 660 to 1,759 s each on 16 vCPUs (AMD EPYC, Intel Xeon).", "HSE06 levels in VASP, 4 runs (100 atoms): 155 to 289 s each on 16 vCPUs (AMD EPYC, Intel Xeon).", "r²SCAN optical spectrum in VASP, 4 runs (100 atoms): 432 to 1,335 s each on 16 vCPUs (AMD EPYC, Intel Xeon).", "r²SCAN response to a field in VASP, 2 runs (100 atoms): 1,760 to 3,249 s each on 16 vCPUs (AMD EPYC, Intel Xeon).", "r²SCAN+rVV10 force constants in VASP, 2 runs (100 atoms): 507 to 572 s each on 16 vCPUs (AMD EPYC, Intel Xeon)."]}